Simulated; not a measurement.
{"formula": "CaTi2Pd9", "space_group": "P4/mmm", "property": "electric field gradients and quadrupole couplings", "method": {"name": "r²SCAN", "program": "our DFT code", "known_error": "In our tests on 74 crystals, 83 quadrupole couplings of various elements lay typically 10% from the measured ones, and within 25% four times in five, though small ones can be far off."}, "notes": ["The gradients are for atoms at rest. Vzz is the tensor's principal value of largest size. A coupling is the size of eQVzz/h, for the isotope's tabulated quadrupole moment Q (Stone, IAEA, INDC(NDS)-0833, 2021). A site's number counts its element's sites in the structure's order."], "caution": "Some of these results are doubtful; see the notes after them.", "structure": {"cell": {"a": 3.952, "c": 11.917}, "sites": [["Ca", "1a", 0, 0, 0], ["Ti", "2g", 0, 0, 0.3342], ["Pd", "1c", 0.5, 0.5, 0], ["Pd", "2e", 0, 0.5, 0.5], ["Pd", "2h", 0.5, 0.5, 0.341], ["Pd", "4i", 0, 0.5, 0.1833]], "relaxed_in": "r²SCAN", "starting_structure": "a calculated one from the Alexandria database"}, "values": {"sites": {"Ca": {"Vzz_1e21_V_per_m2": 0.31, "asymmetry": 0.0, "isotope": "43Ca", "quadrupole_coupling_size_MHz": 0.303, "highest_NQR_line_MHz": 0.065}, "Ti": {"Vzz_1e21_V_per_m2": -0.16, "asymmetry": 0.0, "Vzz_axis": "along c", "isotope": "49Ti", "quadrupole_coupling_size_MHz": 0.946, "highest_NQR_line_MHz": 0.203}, "Pd1": {"Vzz_1e21_V_per_m2": -10.3, "asymmetry": 0.0, "isotope": "105Pd", "quadrupole_coupling_size_MHz": 165, "highest_NQR_line_MHz": 49.5}, "Pd2": {"Vzz_1e21_V_per_m2": -7.55, "asymmetry": 0.2, "isotope": "105Pd", "quadrupole_coupling_size_MHz": 121, "highest_NQR_line_MHz": 35.9}, "Pd3": {"Vzz_1e21_V_per_m2": -7.27, "asymmetry": 0.0, "isotope": "105Pd", "quadrupole_coupling_size_MHz": 116, "highest_NQR_line_MHz": 34.8}, "Pd4": {"Vzz_1e21_V_per_m2": -9.41, "asymmetry": 0.08, "isotope": "105Pd", "quadrupole_coupling_size_MHz": 150, "highest_NQR_line_MHz": 45.0}}}, "ground_state": {"method": "r²SCAN", "program": "our DFT code", "energy_above_hull_meV_per_atom": 5, "magnetic_order": "none"}, "notes_on_the_results": {"notes": ["The gradient at Pd1, Pd2, Pd3 and Pd4 is what is left of large parts that cancel. In our repeats of gradients over 0.3 × 10²¹ V/m² that passed our other checks, our DFT code's and VASP's sizes differed by over a quarter at 3 of 36 sites of Pd and 12 of 55 of Pt.", "At Ca, Pd1, Pd2, Pd3 and Pd4, a coarser mesh of k-points may change the gradient by up to a quarter, or by 0.04 × 10²¹ V/m² where it is small."]}, "run_times": {"this_property": ["Our DFT code, r²SCAN single point with electric field gradients (12 atoms, 1,014 k-points): 15 s on 16 vCPUs (AMD EPYC).", "Our DFT code, r²SCAN single point with electric field gradients (12 atoms, 486 k-points): 32 s on 4 vCPUs (AMD EPYC).", "Together these used 6.1 vCPU-minutes."]}}